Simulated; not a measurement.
{"formula": "Ti6AuAs2", "space_group": "P-62m", "property": "relaxed structure and formation energy", "method": {"name": "r²SCAN", "program": "our DFT code", "known_error": "On compounds other than oxides and halides in our tests, it missed measured formation enthalpies by 0.06 eV per atom and volumes by 1.6% on average. Its competing phases and elements may have used any of our builds. Put on one zero, their energies agreed within 0.13 meV per atom in nine of ten, but about one magnetic run in fifty ended in another state."}, "notes": ["The values with spin–orbit coupling rest on a further run, with no atom moved. All the others leave it out. In our tests on six compounds, our DFT code and VASP differed by 0.01 eV per atom on average in the coupling's effect on the formation energy.", "The hull is built from a list of measured and predicted phases of these elements, in the same method. Most of those were relaxed by a learned potential and then loosely by DFT, which in a few left the potential's cell as it was.", "In our tests the cohesive energies of 22 transition metals missed by 0.4 eV per atom on average, and a compound carries its elements' errors in proportion.", "The states at the Fermi level are averaged over about 0.1 eV.", "A label such as Ti1 counts that element's sites, in the structure's order.", "The formation energy is relative to ω-Ti (lower in r²SCAN than its usual form), fcc Au and black As (not its usual form).", "Our list of phases has no other structure of this formula, so none was compared."], "structure": {"cell": {"a": 7.025, "c": 3.484}, "sites": [["Ti", "3f", 0.4143, 0, 0], ["Ti", "3g", 0.7321, 0, 0.5], ["Au", "1a", 0, 0, 0], ["As", "2d", "1/3", "2/3", 0.5]], "relaxed_in": "r²SCAN", "before_relaxation": {"source": "a guess, made by putting other elements into a structure that a learned potential had relaxed, and scaling its cell", "space_group": "P-62m", "cell": {"a": 7.097, "c": 3.452}, "sites": [["Ti", "3f", 0.4016, 0, 0], ["Ti", "3g", 0.7527, 0, 0.5], ["Au", "1a", 0, 0, 0], ["As", "2d", "1/3", "2/3", 0.5]]}}, "values": {"formation_energy_eV_per_atom": -0.69, "energy_above_hull_meV_per_atom": 74, "cohesive_energy_eV_per_atom": 4.83, "band_gap_eV": 0.0, "states_at_fermi_level_per_eV_per_atom": 0.64, "unenhanced_sommerfeld_coefficient_mJ_per_K2_per_mol_of_atoms": 1.51, "density_g_per_cm3": 7.07, "volume_Å3_per_atom": 16.55, "magnetic_order": "none", "formation_energy_with_spin_orbit_eV_per_atom": -0.709, "band_gap_with_spin_orbit_eV": 0.0, "states_at_fermi_level_with_spin_orbit_per_eV_per_atom": 0.64, "dimensions_of_bonding": 3, "is_polar": false, "nearest_neighbours_Å": {"Ti–Au": 2.56, "Ti–As": 2.6}, "neighbours": {"Ti1": "4 As at 2.74 Å, 8 Ti (2 at 2.83, 4 at 3.09 and 2 at 3.48 Å) and 1 Au at 2.91 Å", "Ti2": "2 Au at 2.56 Å, 2 As at 2.60 Å and 10 Ti at 2.83 to 3.48 Å", "Au": "9 Ti (6 at 2.56 and 3 at 2.91 Å)", "As": "9 Ti (3 at 2.60 and 6 at 2.74 Å)"}, "shortest_distances_of_other_pairs_Å": {"Au–Au": 3.48}, "lowest_mixture_of_other_formulas": [{"formula": "Ti2As", "space_group": "Pnma", "share_of_atoms": 0.667, "formation_energy_eV_per_atom": -0.938, "structure_is_from": "OQMD"}, {"formula": "Ti3Au", "space_group": "Pm-3n", "share_of_atoms": 0.222, "formation_energy_eV_per_atom": -0.387, "structure_is_from": "the Materials Project"}, {"formula": "TiAu", "space_group": "Pmma", "share_of_atoms": 0.111, "formation_energy_eV_per_atom": -0.478, "structure_is_from": "the Materials Project"}], "energy_above_that_mixture_meV_per_atom": 74}, "notes_on_the_results": {"notes": ["DFT reaches this structure both by itself and after a learned potential has taken the relaxation's first steps. No distortion of lower symmetry was looked for, except any that an order of spins or orbitals brings, so the crystal may be unstable against one.", "Through its 4 As, Ti1 shares edges with 8 Ti, and corners with 16 Ti (Ti–As–Ti 71 to 140°). Through its 2 As, Ti2 shares edges with 2 Ti, and corners with 12 Ti (Ti–As–Ti 71 to 140°). That count leaves out Au.", "No lower state came from starting with parallel or opposed spins."]}, "run_times": {"relaxation_and_ground_state": ["The learned potential PET-MAD, first guess at the structure, which DFT may not use (9 atoms): 17 s on 4 vCPUs (AMD EPYC).", "Our DFT code, r²SCAN single point, 10 runs: from 11 s (9 atoms, 250 k-points, light settings) to 34 s (18 atoms, 5×5×5 k-mesh, spin-polarised, light settings) on 4 vCPUs (AMD EPYC), summing to 3.6 min.", "Our DFT code, r²SCAN single point, 3 runs (18 atoms, 180 k-points, spin-polarised, light settings): 33 to 42 s each on 16 vCPUs (AMD EPYC), summing to 1.9 min.", "Our DFT code, r²SCAN relaxation, 2 runs (9 atoms): 19 s (128 k-points, 6 steps) and 24 s (297 k-points, 5 steps) on 4 vCPUs (AMD EPYC).", "Our DFT code, r²SCAN single point with band energies (9 atoms, 396 k-points, bands at 158 k-points): 10 s on 16 vCPUs (AMD EPYC).", "Our DFT code, r²SCAN single point with density of states (9 atoms, 144 k-points, 1,152-point k-mesh for the density of states): 15 s on 4 vCPUs (AMD EPYC).", "Our DFT code, r²SCAN+SOC single point with density of states (9 atoms, 144 k-points, 1,152-point k-mesh for the density of states): 25 s on 16 vCPUs (AMD EPYC).", "Together these used 58 vCPU-minutes."]}}